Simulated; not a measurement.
{"formula": "HfIrAu", "space_group": "I4mm", "property": "optical response and colour of a metal", "method": {"name": "r²SCAN", "program": "dft", "known_error": "In our tests on 21 metals, its reflectance near 633 nm missed the measured one by 4 percentage points in the median, but by 19 to 28 in copper, TiN and AuAl₂, and in an earlier test by 38 in VN."}, "notes": ["The spectrum is that of independent particles, without local fields or spin–orbit coupling. The free electrons' damping isn't calculated, but taken as 0.1 eV. The transitions between bands are smeared by 0.1 eV, and their lifetimes, which would smooth peaks and dips, are left out.", "A reflectance is a flat surface's at normal incidence, and the colour is that of its mirror reflection in daylight. They and ε are means over polarisations. The film is free-standing and has that mean ε, and the sunlight is AM1.5G. The sphere is far smaller than the wavelength, and a value for a range is a mean over photon energy.", "r²SCAN puts the filled d bands of Au too high, so any transitions from them begin too low, in a true metal by some tenths of an eV.", "The lowest plasmon is taken as the first energy at which ε₁ rises through zero with an ε₂ under 2, or under 5 if that zero is sharp. The strongest peak of energy loss can lie far higher. Over 8 eV ε₁ often grazes zero, so the plasmon can be many eV wide, and another zero could have counted. Its energy hasn't been tested against measurement."], "values": {"unscreened_plasma_energy_of_free_electrons_eV": 2.79, "least_unscreened_plasma_energy_over_polarisations_eV": 2.25, "polarisation_of_plasmon_and_onset": "across c", "lowest_plasmon_eV": 11.74, "interband_onset_eV": null, "reflectance_percent": {"450 nm": 42, "550 nm": 40, "633 nm": 41, "650 nm": 41}, "permittivity_at_633_nm": {"ε1": 9.1, "ε2": 12}, "interband_ε2": {"0.5 eV": 48, "0.75 eV": 54, "1 eV": 32, "1.25 eV": 15, "1.5 eV": 11, "2 eV": 11, "3 eV": 14, "5 eV": 15}, "colour_CIELAB": {"L*": 70, "a*": 0, "b*": -3, "C*": 3}, "sunlight_absorbed_by_an_opaque_piece_percent": 52, "daylight_through_a_10_nm_film_percent": 33, "width_of_hyperbolic_range_eV": 0.0, "absorption_of_a_small_sphere_in_water_um2_per_um3": {"400 to 700 nm": 8.2, "700 to 1350 nm": 7.0}, "mean_interband_ε2_from_800_to_2500_nm": 32}, "structure": {"cell": {"a": 3.429, "c": 8.913}, "sites": [["Hf", "2a", 0, 0, 0], ["Ir", "2a", 0, 0, 0.3561], ["Au", "2a", 0, 0, 0.6753]], "relaxed_in": "r²SCAN", "starting_structure": "a calculated one from the Alexandria database"}, "ground_state": {"method": "r²SCAN", "program": "dft", "energy_above_hull_meV_per_atom": 99, "magnetic_order": "none"}, "notes_on_the_results": {"notes": ["The free electrons' plasma energy is 2.79 eV (3.0 across c and 2.3 along c). The plasmon is given for light polarised across c, where the crystal conducts best. That polarisation's ε₁ first rises through zero at 0.45 eV, but with an ε₂ of 67 that is too damped to count as a plasmon. The lowest zero that is sharp, or has little loss, is the plasmon at 11.74 eV.", "Up to 8 eV, the mean ε₂ of the transitions between bands has a local peak of 28 at 3.4 eV. For light polarised across c, the ε₂ of the transitions between bands is already over 1 at 0.3 eV, the lowest energy that is looked at, so no onset is given. A clear window, in which it stays under 1 just above the plasmon, is looked for only where the plasmon lies under 5 eV.", "At 633 nm, depending on the polarisation, it reflects 42% across c and 37% along c, a contrast of 5 points.", "Between 0.5 and 5 eV, a small sphere of it in water absorbs with its most prominent peak at 1.47 eV, where its cross-section for each volume is 9.7 μm² per μm³ and ε is 2.0 + 13i for the polarisation that absorbs most. By 5 eV that cross-section has risen further, to 37. The sphere's plasmon needs ε₁ near −3.5 and a small ε₂.", "From 4.40 eV to 5.15 eV, ε₁ is negative for one polarisation and positive for another, and that is the widest of several such stretches. But to count as hyperbolic it has to be larger in size than ε₂ in both, and no such range is 0.05 eV wide. Within that stretch it comes nearest at 4.88 eV, where ε is −3.9 + 13i across c and 5.6 + 18i along c."]}, "run_times": {"this_property": ["r²SCAN single point with independent-particle optics (3 atoms, 1,125 k-points, 59 bands, k·p interpolation between the k-points): 41 s on 4 vCPUs (AMD EPYC)."]}}